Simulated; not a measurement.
{"formula": "KFe3(HPO4)2(H2PO4)F2", "space_group": "C2/c", "property": "band gap", "method": {"name": "HSE06, without phonons or spin–orbit coupling", "program": "dft", "known_error": "In our tests on 44 magnetic insulators of 3d metals, HSE06 missed the measured gap, mostly an edge of absorption, by 0.7 eV on average, and was usually too wide."}, "notes": ["Excitations within a partly filled d shell can absorb light far below this gap.", "The remaining notes are on the crystal's structure and ground state.", "r²SCAN+U can choose the wrong magnetic order, or give one to a crystal that really has none."], "values": {"band_gap_eV": 3.84, "gap_type": "direct", "valence_top_at": "Γ", "conduction_bottom_at": "Γ", "least_direct_gap_eV": 3.84, "sizes_of_the_largest_moments_within_atomic_spheres_μB": {"Fe": 3.46}}, "structure": {"cell": {"a": 20.056, "b": 7.626, "c": 7.55, "beta": 103.58}, "sites": [["K", "4e", 0, 0.1375, 0.25], ["Fe", "4c", 0.25, 0.25, 0], ["Fe", "8f", 0.1577, 0.4748, 0.3071], ["H", "8f", 0.0784, 0.268, 0.97], ["H", "8f", 0.1365, 0.0782, 0.2284], ["P", "4e", 0, 0.6296, 0.25], ["P", "8f", 0.1757, 0.1326, 0.5808], ["O", "8f", 0.0306, 0.2381, 0.9104], ["O", "8f", 0.0577, 0.4771, 0.7091], ["O", "8f", 0.1199, 0.0031, 0.6238], ["O", "8f", 0.141, 0.2182, 0.4004], ["O", "8f", 0.1952, 0.2647, 0.7363], ["O", "8f", 0.2385, 0.025, 0.5639], ["F", "8f", 0.1576, 0.3607, 0.0513]], "relaxed_in": "r²SCAN+U (U = 2.5 eV on Fe)", "starting_structure": "a measured one from the Crystallography Open Database"}, "ground_state": {"method": "r²SCAN+U", "program": "dft", "energy_above_hull_meV_per_atom": 0, "band_gap_eV": 3.18, "magnetic_order": "antiferromagnetic"}, "run_times": {"this_property": ["HSE06 single point with band energies (50 atoms, 15 k-points, bands at 5 k-points, spin-polarised): 94 s on 32 vCPUs (AMD EPYC)."]}}